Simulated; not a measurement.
{"formula": "SrLaRh2N2", "space_group": "P-4m2", "property": "plasma frequency and Fermi velocity", "method": {"name": "r²SCAN", "program": "The DFT code and BoltzTraP2 26.3.1", "known_error": "In our tests on 28 metals, its plasma frequencies missed the measured ones by 13% in the median and were mostly too high, most of all in the magnets Fe and FeSn, at 1.7 and 2.6 times the measured."}, "notes": ["BoltzTraP2 interpolated the bands from 450 irreducible k-points. The sums over the Fermi surface are at 300 K, without spin–orbit coupling. The plasma frequency is Drude's, unscreened. All electrons are taken to have one mean free path λ, which isn't calculated. Correlations that make electrons heavier are left out."], "structure": {"cell": {"a": 3.802, "c": 7.57}, "sites": [["Sr", "1a", 0, 0, 0], ["La", "1d", 0, 0, 0.5], ["Rh", "2f", 0.5, 0.5, 0.2612], ["N", "2g", 0, 0.5, 0.2589]], "relaxed_in": "r²SCAN", "starting_structure": "a calculated one from the Open Quantum Materials Database"}, "values": {"plasma_frequency_eV": 4.69, "rms_fermi_velocity_1e5_m_per_s": 6.86, "resistivity_times_mean_free_path_1e-16_ohm_m2": 15.6, "lowest_plasma_frequency_eV": 1.0, "highest_plasma_frequency_eV": 5.7, "resistivity_times_mean_free_path_along_best_axis_1e-16_ohm_m2": 10.6, "resistivity_times_mean_free_path_along_worst_axis_1e-16_ohm_m2": 273}, "ground_state": {"method": "r²SCAN", "program": "dft", "energy_above_hull_meV_per_atom": 0, "magnetic_order": "none"}, "notes_on_the_results": {"notes": ["The plasma frequency is 5.70 eV in the ab plane and 1.00 along c, with a root mean square of 4.69. On their own k-mesh, these sums have 0.33 states per eV and atom at the Fermi level.", "The resistivity times λ is 10.6 × 10⁻¹⁶ Ω m² in the ab plane and 273 along c, with a harmonic mean of 15.6."]}, "run_times": {"this_property": ["r²SCAN single point with band energies, 4 runs (6 atoms, 400 k-points): from 17 s (bands at 75 k-points) to 32 s (bands at 320 k-points) on 4 vCPUs (AMD EPYC), summing to 99 s.", "r²SCAN single point with band energies (6 atoms, 400 k-points, bands at 450 k-points): 8 s on 16 vCPUs (AMD EPYC).", "BoltzTraP2, band interpolation and Boltzmann transport, 3 runs (6 atoms, 5 bands): from 8 s (175 irreducible k-points) to 9 s (450 irreducible k-points) on 4 vCPUs (AMD EPYC), summing to 26 s.", "Together these used 10 vCPU-minutes."]}}